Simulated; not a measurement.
{"material": "amorphous SiO₂/largely crystalline HfO₂ with an oxide layer of Li, at 3.6×10¹⁴ cations/cm²", "family": "thinner and thicker dipole layers between amorphous silica and largely crystalline hafnia", "design": {"dopant": "Li", "codopant": null, "share": 50, "cations": 4}, "added_cations_1e14_per_cm2": {"Li": 3.63}, "method": "Learned potentials made this structure. NEP89 quenched the two films, and PET-MAD relaxed them, and then, with every mass set to 25 u, melted the middle of the stack at 5000 K, held it at 3200 K for 4.5 ps, cooled it to 1400 K in 9 ps and then to 100 K, and relaxed it. r²SCAN at 500 eV (PAW, Γ point, dipole correction) then relaxed it for up to 12 steps, towards 0.12 eV/Å. Atoms tagged 0 stayed where the potentials put them, and those tagged 2 moved as one body. The undoped stacks' and crystalline oxides' values were calculated beforehand in the DFT code, with the same PAW files. A threshold shift is the vacuum step of a blank, which is the same stack with a layer of HfO₂, less this stack's. The blank's layer has as many cations as this one. What HSE06 adds to the blank is taken from a blank with eight. No cell was tested for whether bonds still join the silica to the hafnia.", "check_against_measurements": "At this dose the method failed its check. With La, Al and Y, mean shifts from the blank were 0.165 V off, where predicting no shift gives 0.166, though the three came out in the measured order. From the stack with no layer, which wasn't the check's zero, they were 0.05 V off. The measured values were interpolated or scaled from other doses, and the other elements and quantities are unchecked at this one. No measured shift was compared for Li.", "limits": "There is no silicon channel, gate metal or fixed charge, and the layer was put at the interface by hand. The potentials have no explicit long-range electrostatics. PET-MAD's energies favour large dipoles more than r²SCAN's do, so it probably exaggerates differences between layers. The slab's free faces can set its gap. The melt's height is fixed by an assumed volume for each oxide, which the added thickness mostly repeats.", "note": "This is one small glass. Its step scatters from glass to glass by 0.6 to 1.2 V, depending on the layer, so only the mean of many is a prediction. A state's shares are as the DFT code divides it among the atoms, and another division would give other shares.", "zero_of_the_shifts": "The blank only adds HfO₂ to HfO₂, which should shift nothing, yet its vacuum step lies 0.21 ± 0.05 V from that of the stack with no layer, for an unknown cause. So the zero of these shifts is unsure by about that much, and those from the blank were mostly more negative than the measured ones.", "threshold_shift_of_all_cells_V": {"mean": -0.721, "standard_error": 0.085, "cells": 127, "mean_from_the_stack_with_no_layer": -0.509}, "r2SCAN": {"vacuum_step_hafnia_less_silica_eV": 0.188, "slab_gap_eV": 3.778, "highest_filled_state_shares": {"Si": 0.0, "O": 0.94, "Hf": 0.06, "Li": 0.0}, "lowest_empty_state_shares": {"Si": 0.31, "O": 0.66, "Hf": 0.01, "Li": 0.02}, "threshold_shift_V": -1.448, "largest_force_left_eV_per_angstrom": 0.096, "dopants": {"Li": {"effective_coordination_number": 3.11, "oxygen_bond_angstrom": 1.927, "share_of_its_oxygens_on_Si": 0.58, "share_of_its_oxygens_on_Hf": 0.5}}, "Si_O_Si_bridges": 44, "oxygens_on_one_Si": 7, "O_O_bonds": 0}, "structure_from_the_learned_potentials": {"cell_angstrom": [10.5, 10.5, 27.0], "elements": "Si O Si O O O O O O Si O O O O Si Si O Si O Si O O O O Si O Si Si O O Si O O Si Si Si O O O Si O Si O O O Si Si Si Si O O O O O O O O O O O Si Si O O Si O O Si O O O O O O O Hf Hf O O Hf O O O Hf O O Hf O Hf O O Hf O Hf O O Hf Hf O O Hf O O Hf O O O O Hf Hf Hf O O O O O Hf O Hf O O O O O O O O Hf Hf O O O Hf Hf Hf O O O O O O Hf Hf O Li O Li O Li Li", "tags": "000101000011010100011110011110011111011001010010000110010001110111100011112121111121212121212111112212112121222211122122222112111221221212221222111111", "positions_angstrom": [[9.522, 5.212, 6.543], [1.116, 10.161, 7.754], [8.882, 2.516, 6.537], [1.641, 0.244, 14.253], [2.77, 6.05, 5.711], [8.062, 2.854, 12.399], [8.828, 3.955, 5.76], [6.67, 3.954, 9.109], [2.35, 8.626, 5.829], [1.227, 9.735, 6.164], [9.679, 0.505, 13.338], [9.004, 5.005, 13.277], [7.623, 1.512, 6.27], [4.56, 8.271, 10.22], [9.323, 7.994, 6.483], [3.356, 4.45, 9.288], [2.025, 3.406, 5.448], [4.542, 7.228, 8.994], [2.175, 1.933, 7.499], [2.652, 0.407, 11.267], [8.414, 1.129, 10.567], [0.777, 1.866, 9.653], [2.415, 1.981, 11.691], [5.944, 7.46, 8.175], [6.15, 8.318, 6.795], [3.972, 10.239, 11.879], [9.484, 8.307, 14.491], [0.291, 8.449, 9.16], [2.758, 0.263, 9.641], [8.635, 5.38, 7.911], [1.447, 2.0, 6.042], [7.684, 9.178, 10.845], [6.023, 2.058, 10.993], [7.216, 9.248, 12.424], [9.138, 4.011, 12.005], [1.305, 2.894, 10.847], [1.71, 0.561, 5.321], [4.222, 3.116, 9.541], [5.792, 8.5, 12.562], [3.375, 7.465, 6.279], [9.518, 6.581, 5.701], [7.385, 1.597, 11.73], [7.717, 8.217, 6.375], [4.259, 5.752, 9.625], [3.365, 7.484, 7.905], [2.111, 4.739, 6.425], [0.562, 10.178, 13.217], [8.258, 4.146, 8.886], [6.875, 0.624, 7.436], [3.033, 4.495, 7.72], [9.944, 7.774, 7.989], [7.08, 0.36, 12.775], [0.157, 3.369, 11.865], [5.924, 9.937, 6.888], [8.842, 2.826, 8.134], [9.998, 9.662, 9.815], [4.935, 7.755, 5.824], [0.576, 4.932, 6.923], [10.242, 9.147, 5.795], [1.307, 10.131, 11.761], [8.485, 10.207, 9.846], [5.751, 2.677, 9.522], [5.98, 1.523, 8.428], [1.322, 7.689, 9.982], [4.322, 8.609, 11.802], [8.838, 4.425, 10.409], [8.13, 8.472, 13.539], [1.67, 0.915, 8.652], [10.326, 1.927, 6.165], [8.086, 10.448, 8.281], [2.029, 4.204, 10.2], [3.213, 7.766, 12.515], [3.26, 9.214, 16.087], [9.674, 9.513, 15.583], [1.488, 4.681, 21.674], [1.584, 10.473, 16.312], [8.493, 6.126, 20.144], [3.403, 1.167, 15.979], [8.159, 8.927, 17.691], [9.775, 7.942, 17.56], [3.135, 3.887, 15.917], [1.705, 1.054, 17.992], [6.736, 2.29, 19.668], [10.08, 2.742, 17.612], [1.481, 2.238, 21.612], [5.036, 1.105, 18.027], [3.236, 3.534, 21.251], [1.54, 3.571, 17.882], [6.738, 3.54, 21.255], [10.377, 4.373, 16.002], [4.991, 9.932, 21.671], [3.381, 2.472, 17.497], [10.234, 7.533, 19.653], [3.147, 7.792, 17.549], [8.607, 1.276, 18.038], [1.499, 6.37, 18.037], [8.72, 0.956, 15.1], [5.076, 10.113, 16.467], [6.741, 10.26, 19.858], [8.494, 9.938, 21.669], [6.875, 2.276, 17.51], [3.241, 5.004, 19.859], [9.52, 7.003, 15.459], [6.696, 7.531, 17.47], [10.237, 10.26, 19.847], [6.807, 0.788, 16.021], [3.236, 2.283, 19.663], [8.535, 6.429, 18.039], [4.991, 0.875, 20.149], [10.241, 8.787, 21.237], [1.488, 0.872, 20.136], [10.229, 2.287, 19.657], [1.19, 8.825, 17.431], [4.991, 5.746, 14.222], [6.9, 5.852, 16.027], [8.489, 2.245, 21.62], [4.991, 6.123, 20.147], [10.416, 1.48, 16.058], [3.242, 8.786, 21.241], [6.751, 7.538, 19.662], [3.244, 7.532, 19.658], [3.243, 10.256, 19.85], [4.985, 4.684, 21.679], [3.039, 6.476, 15.962], [4.969, 8.867, 17.996], [1.49, 7.49, 21.606], [6.109, 8.516, 15.764], [1.623, 5.048, 16.56], [8.527, 4.8, 15.36], [8.5, 7.494, 21.619], [6.74, 5.011, 19.865], [8.139, 2.85, 15.061], [8.488, 0.879, 20.142], [1.49, 6.118, 20.14], [4.822, 5.221, 16.026], [4.984, 2.241, 21.624], [8.33, 3.749, 17.414], [4.996, 7.491, 21.617], [8.49, 4.689, 21.676], [10.239, 5.005, 19.855], [4.876, 6.339, 17.862], [6.746, 8.788, 21.247], [10.236, 3.534, 21.247], [1.492, 9.932, 21.662], [3.525, 6.827, 14.032], [5.276, 3.491, 17.134], [1.509, 7.858, 11.84], [0.231, 8.543, 13.429], [6.207, 7.204, 14.325], [2.822, 1.744, 14.258]]}, "structure_after_r2SCAN": {"cell_angstrom": [10.5, 10.5, 27.0], "elements": "Si O Si O O O O O O Si O O O O Si Si O Si O Si O O O O Si O Si Si O O Si O O Si Si Si O O O Si O Si O O O Si Si Si Si O O O O O O O O O O O Si Si O O Si O O Si O O O O O O O Hf Hf O O Hf O O O Hf O O Hf O Hf O O Hf O Hf O O Hf Hf O O Hf O O Hf O O O O Hf Hf Hf O O O O O Hf O Hf O O O O O O O O Hf Hf O O O Hf Hf Hf O O O O O O Hf Hf O Li O Li O Li Li", "tags": "000101000011010100011110011110011111011001010010000110010001110111100011112121111121212121212111112212112121222211122122222112111221221212221222111111", "positions_angstrom": [[9.522, 5.212, 6.543], [1.116, 10.161, 7.754], [8.882, 2.516, 6.537], [1.906, 0.143, 13.852], [2.77, 6.05, 5.711], [8.12, 2.816, 12.412], [8.828, 3.955, 5.76], [6.67, 3.954, 9.109], [2.35, 8.626, 5.829], [1.227, 9.735, 6.164], [9.855, 0.441, 13.106], [9.1, 4.996, 13.214], [7.623, 1.512, 6.27], [4.59, 8.331, 10.148], [9.323, 7.994, 6.483], [3.367, 4.451, 9.288], [2.025, 3.406, 5.448], [4.542, 7.228, 8.994], [2.175, 1.933, 7.499], [2.804, 0.439, 11.139], [8.454, 1.145, 10.52], [0.785, 1.842, 9.657], [2.512, 1.991, 11.629], [5.944, 7.46, 8.175], [6.15, 8.318, 6.795], [4.11, 10.283, 11.793], [9.717, 8.225, 14.155], [0.292, 8.412, 9.171], [2.914, 0.368, 9.512], [8.635, 5.38, 7.911], [1.447, 2.0, 6.042], [7.703, 9.155, 10.726], [6.065, 2.062, 10.994], [7.305, 9.21, 12.316], [9.184, 3.976, 11.986], [1.344, 2.874, 10.832], [1.71, 0.561, 5.321], [4.241, 3.129, 9.541], [5.883, 8.468, 12.46], [3.375, 7.465, 6.279], [9.518, 6.581, 5.701], [7.437, 1.582, 11.706], [7.717, 8.217, 6.375], [4.25, 5.765, 9.634], [3.365, 7.484, 7.905], [2.111, 4.739, 6.425], [0.73, 10.126, 12.906], [8.258, 4.146, 8.886], [6.875, 0.624, 7.436], [3.033, 4.495, 7.72], [9.944, 7.774, 7.989], [7.16, 0.302, 12.686], [0.198, 3.322, 11.848], [5.924, 9.937, 6.888], [8.842, 2.826, 8.134], [10.03, 9.654, 9.791], [4.935, 7.755, 5.824], [0.576, 4.932, 6.923], [10.242, 9.147, 5.795], [1.439, 10.124, 11.439], [8.525, 10.218, 9.816], [5.764, 2.675, 9.53], [5.98, 1.523, 8.428], [1.356, 7.612, 9.902], [4.413, 8.648, 11.737], [8.868, 4.391, 10.393], [8.319, 8.376, 13.28], [1.67, 0.915, 8.652], [10.326, 1.927, 6.165], [8.086, 10.448, 8.281], [2.033, 4.202, 10.183], [3.301, 7.782, 12.406], [3.633, 9.11, 15.629], [10.002, 9.404, 15.26], [1.882, 4.574, 21.202], [1.984, 10.389, 15.891], [8.887, 6.018, 19.672], [3.768, 1.077, 15.517], [8.542, 8.838, 17.342], [10.173, 7.887, 17.135], [3.491, 3.763, 15.434], [2.12, 0.977, 17.553], [7.13, 2.183, 19.196], [10.503, 2.699, 17.19], [1.875, 2.13, 21.139], [5.411, 1.051, 17.567], [3.63, 3.426, 20.778], [1.971, 3.512, 17.483], [7.132, 3.433, 20.782], [10.764, 4.284, 15.656], [5.385, 9.824, 21.198], [3.771, 2.378, 17.046], [10.628, 7.426, 19.181], [3.52, 7.704, 17.096], [9.028, 1.165, 17.406], [1.884, 6.297, 17.574], [9.083, 0.865, 14.993], [5.416, 10.049, 16.033], [7.135, 10.153, 19.385], [8.888, 9.83, 21.196], [7.259, 2.259, 17.029], [3.635, 4.897, 19.386], [9.859, 6.92, 15.09], [7.034, 7.505, 17.04], [10.631, 10.152, 19.374], [7.118, 0.691, 15.617], [3.63, 2.176, 19.19], [8.947, 6.3, 17.477], [5.385, 0.767, 19.676], [10.635, 8.679, 20.764], [1.882, 0.764, 19.663], [10.623, 2.18, 19.184], [1.582, 8.756, 17.007], [5.337, 5.606, 13.754], [7.147, 5.858, 15.648], [8.883, 2.138, 21.148], [5.385, 6.015, 19.675], [10.909, 1.45, 15.636], [3.636, 8.678, 20.768], [7.145, 7.431, 19.19], [3.638, 7.424, 19.186], [3.637, 10.149, 19.378], [5.379, 4.576, 21.206], [3.413, 6.378, 15.508], [5.337, 8.806, 17.567], [1.884, 7.382, 21.134], [6.483, 8.467, 15.339], [2.018, 4.945, 16.136], [8.85, 4.835, 15.367], [8.894, 7.387, 21.146], [7.134, 4.903, 19.392], [8.429, 2.792, 15.101], [8.882, 0.771, 19.67], [1.884, 6.01, 19.668], [5.153, 5.133, 15.572], [5.378, 2.133, 21.152], [8.746, 3.747, 17.279], [5.39, 7.383, 21.144], [8.884, 4.581, 21.203], [10.633, 4.897, 19.382], [5.222, 6.264, 17.42], [7.14, 8.68, 20.774], [10.63, 3.427, 20.774], [1.886, 9.824, 21.189], [3.844, 6.642, 13.658], [5.647, 3.431, 16.673], [1.634, 7.707, 11.722], [0.396, 8.485, 13.042], [6.58, 7.031, 13.976], [3.06, 1.771, 13.884]]}, "run_times": ["melt and quench of 2 cells with the learned potential PET-MAD, 64 runs (150 atoms): 2,123 to 4,184 s each on 4 vCPUs (AMD EPYC, Intel Xeon).", "r²SCAN relaxation, 127 runs (150 atoms): 63 to 584 s each on 16 vCPUs (AMD EPYC, Intel Xeon).", "HSE06 single point, 4 runs (150 atoms): 293 to 664 s each on 16 vCPUs (AMD EPYC)."]}